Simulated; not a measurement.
{"formula": "Mn4CoZnN2", "space_group": "P-6m2", "property": "orbital make-up of the electronic states", "method": {"name": "r²SCAN, with Löwdin's projections of the states", "program": "our DFT code", "known_error": "In our tests on 61 crystals, our DFT code and VASP agreed within 0.05 eV on a centre and 1 point on a share nine times in ten, but another choice of orbitals often changes a share by 10 to 60% of itself, and typically moves a centre by 0.1 eV, or by 0.3 for an early metal's d and 0.7 for a metal's p."}, "notes": ["Our DFT code projects the states on free atoms' orbitals, made orthogonal by Löwdin's method, and our own script averages over energy, so counts and shares are approximate.", "A shell's centre is the mean energy of the middle 80% of its filled states, over all its element's atoms, and its marks are the means around their 10% and 90% points. Its count includes its share of the bonds, so a formally empty shell has one too.", "What a shell has below the lowest energy that is counted, as in the 2s bands of N, O and F, is left out, so its count can be short.", "In our tests against measurement (in arXiv:1505.05245 and arXiv:2007.11150), r²SCAN put the d states of Zn and Cd 1.6 to 3.2 eV too high.", "Energies are from the Fermi level, and states are counted down to −12 eV, or −17 for Zn 3d. A shell may have gaps between its marks, so its centre is a mean and needn't be a level. Weight in a distant band can pull a mark far out, and the centre too.", "Densities of states are of both spins, and are converged to about 5%, except beside narrow peaks and in dips. Those at the Fermi level are averaged over about 0.1 eV, so beside a steep edge they take in its tail.", "The rest of the states lies in shells that aren't named, such as most elements' outer s, or in no orbital, as between the atoms. Most metals' empty p shells aren't projected on, so their neighbours' counts and shares take in part of that weight.", "The remaining notes are on the crystal's structure and ground state.", "r²SCAN can give a metal moments that are too large, or that the real one lacks, and can choose the wrong order.", "r²SCAN's large moments on Mn made several metals' volumes over 5% too large in our tests."], "caution": "The crystal's structure or ground state is in some doubt; see the notes after the results.", "values": {"filled_shells": {"Mn 3d": {"electrons_per_atom": 5.5, "centre_eV": -3.12, "lower_mark_eV": -6.1, "upper_mark_eV": -1.0}, "Co 3d": {"electrons_per_atom": 7.8, "centre_eV": -2.09, "lower_mark_eV": -3.8, "upper_mark_eV": -0.6}, "Zn 3d": {"electrons_per_atom": 10.0, "centre_eV": -7.55, "lower_mark_eV": -7.9, "upper_mark_eV": -7.1}, "N 2p": {"electrons_per_atom": 4.4, "centre_eV": -5.72, "lower_mark_eV": -7.7, "upper_mark_eV": -2.0}}, "states_at_the_fermi_level_per_eV_per_atom": 0.31, "mean_states_per_eV_per_atom_in_ranges_from_the_fermi_level": {"−1.5 to 0 eV": 0.65, "−0.3 to 0 eV": 0.47, "0 to 0.3 eV": 0.35, "0 to 1.5 eV": 0.48}, "shares_at_the_fermi_level_percent": {"Mn 3d": 55, "Co 3d": 16, "N 2p": 10, "the rest": 19}, "states_at_the_fermi_level_per_eV_per_atom_of_its_element": {"Mn 3d": 0.35, "Co 3d": 0.41, "Zn 3d": 0.007, "N 2p": 0.12}}, "structure": {"cell": {"a": 2.842, "c": 12.908}, "sites": [["Mn", "2g", 0, 0, 0.3337], ["Mn", "2h", "1/3", "2/3", 0.151], ["Co", "1a", 0, 0, 0], ["Zn", "1d", "1/3", "2/3", 0.5], ["N", "2i", "2/3", "1/3", 0.2456]], "relaxed_in": "r²SCAN", "starting_structure": "a calculated one from the Open Quantum Materials Database"}, "ground_state": {"method": "r²SCAN", "program": "our DFT code", "energy_above_hull_meV_per_atom": 115, "magnetic_order": "antiferromagnetic"}, "notes_on_the_results": {"notes": ["Within 1.5 eV of the Fermi level the density of states, per eV and atom and averaged over about 0.1 eV, is highest (0.98) at the lower end of that range. Within 1.5 eV of the Fermi level it is lowest (0.29) at +0.05 eV.", "The remaining notes are on the crystal's structure and ground state.", "In its magnetic order, a distortion strains the crystal by up to 0.5% and shifts atoms by up to 0.08 Å, which is averaged out in the structure that is given."]}, "run_times": {"this_property": ["Our DFT code, r²SCAN single point with density of states (16 atoms, 252 k-points, 1,610-point k-mesh for the density of states, spin-polarised): 84 s on 16 vCPUs (AMD EPYC)."]}}